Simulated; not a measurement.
{"film": "amorphous Ta₃N₅", "guest": "Ti", "charge": "+4", "method": "Plane-wave PAW DFT in our DFT code, at Γ, in fixed periodic cells with one added atom of the guest. Many starts were proposed by a learned potential, and r²SCAN found every structure here, with a cutoff of 330 eV, coarse grids and a held total spin. Energies are single points at those structures, with a free spin and the program's search for lower electronic states, in r²SCAN, r²SCAN+rVV10 and PBEsol at 570 eV, and in HSE06 and DD-PBE0 at 510 eV. (The cutoffs are smooth, and the program's warnings quote their upper ends, 10% higher.) Another method may prefer another site, spin or path than r²SCAN's. DD-PBE0 is PBE0 with 1/ε∞ of exact exchange, here 0.11. A full shell with a wide gap was tested for a magnetic state only in r²SCAN. There is no spin–orbit coupling, and no thermal or zero-point term. A cell's highest filled and lowest empty Kohn–Sham levels are given where they lie at the guest, shifted for its images, which can put them outside the gap.", "cells": "The film is modelled by 5 periodic cells, with no surface, which were chosen from 8 for a low energy and a wide gap. They were quenched from the melt, with springs to keep hot anions from pairing: 3 by the learned potential NEP89, under 1 GPa, at a median of about 40 K/ps and 2 by the learned potential PET-MAD-S 1.6 at a median of about 300 K/ps. The learned potential PET-MAD-S 1.6 then annealed each briefly and kept whichever of 230 or more local disturbances lowered it, and r²SCAN+rVV10 relaxed it to zero stress. This record uses 2 of them.", "check_against_measurements": "This film and charge haven't been checked. In the method's main check, which it missed, singly charged ions' barriers in SiO₂ and As₂Se₃ were about a quarter too low. Six looser comparisons were from 56% too low to 31% too high, and four disputed or doubtful measurements were missed by factors of 2 to 9.", "known_errors": "Cells' barriers scatter by a median 21% of their mean. A missed chain leaves a barrier too high, and a missed site too low. Searched twice as hard from another seed, 11 barriers under 2.8 eV moved by a mean of 7% (37% at worst). Higher ones are usually too high: 11 moved by a mean of 12% (39% at worst), mostly downwards. The RPA, at r²SCAN's structures, differed from 113 full shells' barriers by a mean of 4%, and VASP's r²SCAN from 14 barriers by 1%. In cells four times as large, 9 barriers at charge +1 moved by a mean of 1.4%, and 3 other saddles weren't found again. Real films have rarer and deeper traps, and other defects, than a few small cells do.", "film_alone": {"atoms_in_a_cell": {"N": 70, "Ta": 42}, "density_g_per_cm3": 10.28, "r²SCAN_permittivity_at_Γ_as_a_median_of_three_cells": {"static": 42.15, "optical": 8.98}, "gap_at_Γ_eV": {"r²SCAN": 1.71, "r²SCAN+rVV10": 1.7, "PBEsol": 1.41, "HSE06": 2.33, "DD-PBE0": 2.14}}, "definitions": "A cell's barrier is the highest top on the lowest chain of hops found that takes the guest from its lowest site to a site at least 10 Å away, and counts from the lowest site. The search, in r²SCAN, pulled the guest from the low sites in many directions, ran elastic bands between some of them, converged the saddles that mattered, and relaxed to both sides of each. The other methods were run only at the first site and r²SCAN's one or two highest tops, so they can miss their own highest. It's that atom's own barrier, with no field and no other defect. The charge is the whole cell's, and the barrier has no correction for its images. The film's strain energy is that of its atoms as they stand, with the guest taken away, over the untouched film. Its lasting change compares the last site with the first, each emptied and relaxed. Two of the film's atoms count as bonded up to 0.33 Å over their covalent radii's sum, unless both are Si, Ge, B or P and they share two or more N, O or C neighbours. A bond is listed as broken or made only if their distance also changes by over 0.5 Å, and a metal's contacts with metals, Si or Ge aren't listed.", "this_charge's_mean_energy_over_the_stablest_at_mid-gap_eV": {"r²SCAN": 0.0, "HSE06": 0.0}, "methods_spread_percent_of_r²SCAN's": 12, "methods_agree_on_the_cells'_order": true, "by_cell": {"cell 1": {"search": "4 paths that a learned potential proposed, 171 pulls and 16 bands met 117 sites and 19 converged saddles, in 9,338 force calls, of which the last 4,916 gained little or nothing.", "r²SCAN": {"lowest_site": {"film's_bonds_changed": {"broken": {"Ta–N": 1}, "made": {"Ta–N": 1}}, "neighbours_Å": "N 1.83, N 2.05, N 2.07, N 2.42, N 2.55, N 2.62", "guest's_Bader_charge_e": 2.05, "cell's_moment_μB": 0, "film's_strain_energy_eV": 4.45, "atoms_within_3.6_Å_of_the_guest_xyz": "N -0.09 -0.04 1.83; N -2.03 0.11 -0.26; N -0.61 -1.98 0.06; N 1.92 -1.41 -0.43; N 1.86 1.60 -0.70; N -0.23 -0.89 -2.46; Ta 0.45 -2.10 1.98; Ta -2.19 -0.76 -2.14; N -1.43 2.76 -0.56; Ta 3.10 0.07 -0.72; Ta -2.65 -1.58 0.99; Ta -2.78 1.86 0.48; Ta 1.49 -1.85 -2.60"}, "highest_top": {"distance_from_the_lowest_site_Å": 4.3, "film's_bonds_changed_since_then": {"broken": {"Ta–N": 4}, "made": {"Ta–N": 8}}, "neighbours_Å": "N 1.83, N 1.86, N 2.08, N 2.17, N 2.64, N 2.73", "guest's_Bader_charge_e": 2.02, "cell's_moment_μB": 0, "film's_strain_energy_eV": 6.15, "atoms_within_3.6_Å_of_the_guest_xyz": "N -0.51 -0.71 1.61; N -1.30 1.27 -0.38; N 1.47 0.82 -1.22; N 0.92 -1.87 -0.62; N -0.83 -0.64 -2.42; Ta -0.06 1.19 -2.45; N 0.33 2.07 1.75; Ta 2.67 -0.78 -0.58; Ta -1.83 1.27 1.83; Ta 0.62 -2.59 1.34; N 2.55 -0.84 1.28; Ta 0.08 -2.49 -2.39"}, "hops": [{"top_eV": 3.72, "neighbours_at_the_top_Å": "N 1.83, N 1.86, N 2.08, N 2.17, N 2.64, N 2.73", "next_site_eV": 1.26, "neighbours_there_Å": "N 1.84, N 1.93, N 2.03, N 2.07, N 2.15", "guest_moves_Å": 5.6, "film's_largest_move_Å": 1.2, "lesser_sites_passed": 6}, {"top_eV": 1.8, "top_is": "the highest point of a pull or a band, as no saddle converged", "neighbours_at_the_top_Å": "N 1.84, N 1.89, N 2.00, N 2.14, N 2.20, N 2.87", "next_site_eV": 0.84, "neighbours_there_Å": "N 1.95, N 2.03, N 2.04, N 2.11, N 2.16, N 2.38", "guest_moves_Å": 1.9, "film's_largest_move_Å": 0.8}, {"top_eV": 2.95, "neighbours_at_the_top_Å": "N 1.84, N 1.90, N 1.98, N 2.12, N 2.34", "next_site_eV": 0.95, "neighbours_there_Å": "N 1.89, N 1.99, N 2.07, N 2.17, N 2.20, N 2.39", "guest_moves_Å": 3.7, "film's_largest_move_Å": 1.6, "lesser_sites_passed": 4}, {"top_eV": 1.38, "neighbours_at_the_top_Å": "N 1.85, N 1.97, N 2.12, N 2.14, N 2.19, N 2.57", "next_site_eV": 0.86, "neighbours_there_Å": "N 1.86, N 1.97, N 2.10, N 2.12, N 2.14, N 2.65", "guest_moves_Å": 0.4, "film's_largest_move_Å": 1.1}, {"top_eV": 1.31, "neighbours_at_the_top_Å": "N 1.93, N 2.05, N 2.05, N 2.10, N 2.13, N 2.74, N 2.87", "next_site_eV": 0.49, "neighbours_there_Å": "N 1.97, N 2.01, N 2.08, N 2.10, N 2.11, N 2.19", "guest_moves_Å": 0.7, "film's_largest_move_Å": 1.2, "lesser_sites_passed": 2}, {"top_eV": 2.1, "neighbours_at_the_top_Å": "N 1.85, N 2.03, N 2.05, N 2.09, N 2.13, N 2.79", "next_site_eV": 0.83, "neighbours_there_Å": "N 1.82, N 1.94, N 1.96, N 1.97, N 2.21", "guest_moves_Å": 2.0, "film's_largest_move_Å": 1.4}], "film's_bonds_changed_at_the_end": {"broken": {"Ta–N": 7}, "made": {"Ta–N": 14}}, "lasting_change_in_the_film_eV": 2.71}}, "cell 2": {"search": "5 paths that a learned potential proposed, 308 pulls and 13 bands met 210 sites and 26 converged saddles, in 18,607 force calls, of which the last 671 gained little or nothing.", "r²SCAN": {"lowest_site": {"film's_bonds_changed": {"broken": {"Ta–N": 29}, "made": {"Ta–N": 33}}, "neighbours_Å": "N 1.91, N 1.92, N 1.99, N 2.00, N 2.05", "guest's_Bader_charge_e": 2.08, "cell's_moment_μB": 0, "film's_strain_energy_eV": 2.16, "atoms_within_3.6_Å_of_the_guest_xyz": "N 0.22 -0.82 1.71; N -1.75 0.38 0.67; N 0.83 1.62 0.79; N 1.81 -0.69 -0.49; N -0.92 -1.20 -1.38; Ta -2.79 -0.74 -0.58; Ta -1.71 -1.06 2.29; Ta 1.94 -1.87 1.51; Ta 0.85 -2.37 -1.85; Ta 0.78 1.00 2.92; Ta 0.01 3.24 0.11; Ta 2.89 1.47 0.66; N 2.60 0.13 2.19; N -2.55 -2.11 0.81; N 1.11 -3.26 0.13; N -1.97 2.96 0.18"}, "highest_top": {"distance_from_the_lowest_site_Å": 2.2, "film's_bonds_changed_since_then": {"broken": {"Ta–N": 18}, "made": {"Ta–N": 18}}, "neighbours_Å": "N 1.79, N 1.92, N 1.93, N 2.00", "guest's_Bader_charge_e": 1.98, "cell's_moment_μB": 0, "film's_strain_energy_eV": 6.51, "atoms_within_3.6_Å_of_the_guest_xyz": "N -1.62 -0.03 0.76; N -0.20 0.75 -1.76; N 0.76 1.13 1.37; N 1.74 -0.97 -0.13; Ta 1.61 -0.12 -2.24; Ta -1.01 1.18 2.38; Ta 2.58 0.55 1.22; N -0.30 -2.94 -0.48; N 1.03 -1.17 2.61; Ta -2.36 1.89 -0.41; Ta 1.44 -2.47 1.18; N -1.34 2.62 0.99; N 2.64 1.56 -0.65; N -2.22 -1.00 -2.40"}, "hops": [{"top_eV": 1.87, "neighbours_at_the_top_Å": "N 1.91, N 2.00, N 2.02, N 2.05, N 2.24, N 2.66", "next_site_eV": 1.25, "neighbours_there_Å": "N 1.83, N 1.94, N 2.11, N 2.15, N 2.48", "guest_moves_Å": 2.4, "film's_largest_move_Å": 0.4, "lesser_sites_passed": 3}, {"top_eV": 3.62, "top_is": "the highest point of a pull or a band, as no saddle converged", "neighbours_at_the_top_Å": "N 1.81, N 1.88, N 2.17, N 2.56, N 2.62, N 2.86, N 2.88", "next_site_eV": 1.22, "neighbours_there_Å": "N 1.90, N 1.92, N 2.00, N 2.01, N 2.10", "guest_moves_Å": 2.4, "film's_largest_move_Å": 1.2}, {"neighbours_at_the_top_Å": "N 1.79, N 1.92, N 1.93, N 2.00", "next_site_eV": 1.34, "neighbours_there_Å": "N 1.90, N 1.90, N 1.95, N 2.18, N 2.30, N 2.58, N 2.77", "guest_moves_Å": 3.8, "film's_largest_move_Å": 2.1, "lesser_sites_passed": 1}, {"top_eV": 4.0, "neighbours_at_the_top_Å": "N 1.84, N 1.85, N 1.94, N 2.59, N 2.65, N 2.73", "next_site_eV": 1.15, "neighbours_there_Å": "N 1.90, N 1.90, N 1.98, N 2.16, N 2.18, N 2.85", "guest_moves_Å": 3.2, "film's_largest_move_Å": 1.2, "lesser_sites_passed": 1}, {"top_eV": 4.49, "neighbours_at_the_top_Å": "N 1.98, N 2.01, N 2.10, N 2.22, N 2.36, N 2.39, N 2.42", "next_site_eV": 3.5, "neighbours_there_Å": "N 1.87, N 1.89, N 1.94, N 2.03, N 2.48", "guest_moves_Å": 3.6, "film's_largest_move_Å": 2.1, "lesser_sites_passed": 3}, {"top_eV": 4.53, "neighbours_at_the_top_Å": "N 1.87, N 1.89, N 1.93, N 2.30, N 2.50, N 2.54", "next_site_eV": 3.97, "neighbours_there_Å": "N 1.92, N 1.99, N 2.01, N 2.07, N 2.13, N 2.39", "guest_moves_Å": 1.6, "film's_largest_move_Å": 0.5}], "film's_bonds_changed_at_the_end": {"broken": {"Ta–N": 27}, "made": {"Ta–N": 27}}, "lasting_change_in_the_film_eV": 3.31}}}, "doubts": ["Some of these results are doubtful; see the notes after them."], "notes_on_the_results": {"doubts": ["In cell 1 the guest leaves the film damaged, so a lower way probably exists, which may be a collective one.", "In cell 2 the guest leaves the film damaged, so a lower way probably exists, which may be a collective one.", "The search in cell 2 was still finding lower chains or sites near its end."]}, "run_times": ["further relaxations at one charge, in r²SCAN at the searches' cutoff, in our DFT code, 2 runs (113 atoms): 101 to 106 s each on one H100.", "a stretch of the search for hops, in r²SCAN at the searches' cutoff, in our DFT code, 4 runs (113 atoms): 428 to 1,511 s each on one H100.", "searches for saddles and their ends with a learned potential, and not DFT, 4 runs (113 atoms): 406 to 634 s each on one shared H100.", "saddles from proposed paths, in r²SCAN at the searches' cutoff, in our DFT code, 2 runs (113 atoms): 147 to 161 s each on one H100.", "bands that could complete a lower chain, in r²SCAN at the searches' cutoff, in our DFT code, 2 runs (113 atoms): 35 to 39 s each on one H100.", "single points in r²SCAN, with the search for lower states, in our DFT code, 8 runs (112 to 113 atoms): 119 to 1,134 s each on 8 vCPUs (AMD EPYC 9755).", "single points in r²SCAN, then r²SCAN+rVV10, then PBEsol, with the search for lower states, in our DFT code, 4 runs (113 atoms): 259 to 481 s each on 8 vCPUs (AMD EPYC 9755).", "single points in HSE06, then DD-PBE0, with the search for lower states, in our DFT code, 4 runs (113 atoms): 22 to 59 s each on one H100.", "relaxations of the film with the guest taken out, in r²SCAN at the searches' cutoff, in our DFT code, 2 runs (112 atoms): 314 to 351 s each on 4 vCPUs (AMD EPYC 9755)."]}